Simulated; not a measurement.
{"formula": "Fe0.5Ga1.5O3", "space_group": "R-3c", "property": "random alloy", "of": {"alloy": "(Fe1-xGax)2O3", "x": 0.75}, "method": {"name": "r²SCAN+U (U = 2.5 eV on Fe) on a special quasirandom cell of 60 atoms, at 0 K and without the entropy of mixing; the gap is HSE06's without spin–orbit coupling, from that cell's highest filled level to its lowest empty one", "program": "The DFT code, and icet 4.0 for the arrangement", "known_error": "In our tests on 44 magnetic insulators of 3d metals, HSE06 missed the measured gap, mostly an edge of absorption, by 0.7 eV on average, and was usually too wide."}, "notes": ["The gap is that of one small arrangement, whose outermost levels may lie on a few atoms, so it can differ in a larger cell.", "r²SCAN+U can choose the wrong magnetic order for an end member, or give one to a crystal that really has none.", "The distances are means over each shared site's 6 nearest atoms.", "The formation energy is relative to α-Ga, Fe's fitted energy and O₂'s fitted energy."], "structure": {"cell": {"a": 5.009, "c": 13.524}, "sites": [[{"Fe": 0.25, "Ga": 0.75}, "12c", 0, 0, 0.1447], ["O", "18e", 0.3038, 0, 0.25]], "relaxed_in": "r²SCAN+U", "starting_structure": "one between the relaxed Fe2O3 and Ga2O3, both begun in the structure of Fe2O3, which is a measured one from the Crystallography Open Database"}, "values": {"band_gap_eV": 3.71, "mixing_energy_meV_per_atom": 15.2, "interaction_parameter_eV_per_shared_site": 0.203, "formation_energy_eV_per_atom": -2.029, "net_spin_moment_μB_per_atom": 0.0, "mean_sizes_of_spin_moments_in_atomic_spheres_μB": {"Fe": 3.94, "O": 0.06}, "density_g_per_cm3": 6.12, "volume_Å3_per_atom": 9.79, "volume_above_vegards_law_percent": 0.3, "mean_nearest_neighbour_distances_Å": {"Fe–O": 2.03, "Ga–O": 2.0}}, "measured": ["Measured on Ga1.5Fe0.5O3 (alloy, C2/m): band gap 2.78 eV (film, doped, optical transmission)."], "ground_state": {"method": "r²SCAN+U", "program": "dft", "energy_above_hull_meV_per_atom": 29}, "notes_on_the_results": {"notes": ["Among measured and predicted phases the hull is of Ga2O3 (C2/m) and Fe2O3 (R-3c), and lies 14 meV per atom below the end members in this structure, from which the mixing energy is taken.", "The cell's spins were started in the antiferromagnetic order that was found for Fe2O3. No other start was tried, so a lower state may exist, and a real alloy's spins may be disordered. The mixing energy is taken from each end member's own lowest state, which for Ga2O3 has no moments.", "The search for the arrangement kept half of the Ga atoms on the sites of each direction of spin, as a random alloy has them on average.", "The structure is the supercell's average, in Fe2O3's symmetry, and the atoms lie up to 0.04 Å from its sites. A learned potential took the relaxation's first steps, and DFT finished it."]}, "run_times": {"this_property": ["r²SCAN+U single point, 18 runs: from 4 s (10 atoms, 108 k-points, spin-polarised, light settings) to 15 s (10 atoms, 432 k-points, spin-polarised) on 4 vCPUs, summing to 2.4 min.", "r²SCAN+U single point (60 atoms, 80 k-points, spin-polarised): 3.5 min on 16 vCPUs (Intel Xeon).", "r²SCAN+U relaxation (10 atoms, 108 k-points, spin-polarised, 5 steps): 8 s on 4 vCPUs (Intel Xeon 6975P-C).", "r²SCAN+U relaxation, 2 runs (spin-polarised): 4 s (10 atoms, 108 k-points, 6 steps) and 5.2 min (60 atoms, 3×3×3 k-mesh, 5 steps) on 16 vCPUs.", "r²SCAN+U single point with band energies, 3 runs (10 atoms, 432 k-points, spin-polarised): from 12 s (bands at 61 k-points) to 25 s (bands at 94 k-points) on 4 vCPUs, summing to 59 s.", "r²SCAN+U single point with band energies, 2 runs (60 atoms, 80 k-points, spin-polarised): 5.2 min (bands at 47 k-points) and 9.3 min (bands at 109 k-points) on 16 vCPUs (Intel Xeon).", "The learned potential PET-MAD, first guess at the structure, which DFT may not use (10 atoms): 11 s on 4 vCPUs (AMD EPYC).", "r²SCAN single point, 2 runs (10 atoms): 6 s (98 k-points, spin-polarised) and 7 s (432 k-points) on 4 vCPUs (AMD EPYC).", "r²SCAN relaxation (10 atoms, 98 k-points, 5 steps): 6 s on 4 vCPUs (AMD EPYC).", "r²SCAN single point with band energies, 2 runs (10 atoms, 432 k-points): 9 s (bands at 24 k-points) and 13 s (bands at 91 k-points) on 4 vCPUs (AMD EPYC).", "The learned potential PET-OMat, relaxations of the shaken end members, with the choice of their supercell (60 atoms): 22 s on 4 vCPUs (AMD EPYC).", "icet and the learned potential PET-OMat, search for a special quasirandom structure, and its relaxation to start DFT from, 2 runs (60 atoms): 22 to 42 s each on 4 vCPUs (AMD EPYC).", "HSE06 single point with band energies (60 atoms, 12 k-points, bands at 6 k-points, spin-polarised): 9.6 min on 32 vCPUs (Intel Xeon).", "Together these used 12 vCPU-hours.", "Its runs, timed or not, include those on its pure end members."]}}